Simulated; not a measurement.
{"formula": "Sr2(CN2)Cl2", "space_group": "C2/m", "property": "shifts of the vibrations at Γ with pressure", "method": {"name": "harmonic modes at Γ, from force constants by perturbation theory in r²SCAN, in cells with 2% less and more volume, with the shape and atoms relaxed", "program": "The DFT code, with our own scripts for the modes and their slopes", "known_error": "In our tests on 14 insulators without moments, half of 62 measured slopes, all under 10 cm⁻¹ per GPa, were met within 0.4, and nine in ten within 1.1."}, "notes": ["A Grüneisen parameter is −d ln ν/d ln V, and a slope is that times the frequency over the bulk modulus, both at zero pressure and 0 K.", "In our tests, two codes' Grüneisen parameters differed by up to 0.15 for lines above 170 cm⁻¹, and mostly by up to 0.4 for those from 90 to 150, and none under 90 was compared. For a line near 90 cm⁻¹ that pressure softens fast, they were −5.9 and −4.4.", "Polar modes are taken at their transverse frequencies.", "The cell's angles change too, so the axes' changes needn't add up to the volume's.", "The remaining notes are on the crystal's structure and ground state.", "The gap in r²SCAN is typically 20 to 30% too narrow, by our tests."], "values": {"highest_mode_slope_cm-1_per_GPa": 9.6, "highest_mode_gruneisen_parameter": 0.21, "least_gruneisen_parameter_of_modes_from_50_cm-1": -0.01, "modes": [{"frequency_cm-1": 91, "symmetry": "Bg", "allowed_in": "Raman", "gruneisen_parameter": 0.2, "slope_cm-1_per_GPa": 0.5, "kinetic_energy_and_motion": "Sr 72%, Cl 24%"}, {"frequency_cm-1": 93, "symmetry": "Ag", "allowed_in": "Raman", "gruneisen_parameter": 0.7, "slope_cm-1_per_GPa": 1.5, "kinetic_energy_and_motion": "Sr 87%"}, {"frequency_cm-1": 134, "symmetry": "Au", "allowed_in": "infrared", "gruneisen_parameter": 1.7, "slope_cm-1_per_GPa": 5.0, "kinetic_energy_and_motion": "Cl 75%, Sr 23%"}, {"frequency_cm-1": 143, "symmetry": "Bg", "allowed_in": "Raman", "gruneisen_parameter": 1.6, "slope_cm-1_per_GPa": 4.9, "kinetic_energy_and_motion": "Cl 76%, Sr 23%"}, {"frequency_cm-1": 149, "symmetry": "Bu", "allowed_in": "infrared", "gruneisen_parameter": 3.1, "slope_cm-1_per_GPa": 10.3, "kinetic_energy_and_motion": "Cl 69%, Sr 30%"}, {"frequency_cm-1": 162, "symmetry": "Ag", "allowed_in": "Raman", "gruneisen_parameter": 2.2, "slope_cm-1_per_GPa": 8.1, "kinetic_energy_and_motion": "Sr 85%"}, {"frequency_cm-1": 168, "symmetry": "Bu", "allowed_in": "infrared", "gruneisen_parameter": 2.4, "slope_cm-1_per_GPa": 8.9, "kinetic_energy_and_motion": "Cl 73%, Sr 25%"}, {"frequency_cm-1": 170, "symmetry": "Ag", "allowed_in": "Raman", "gruneisen_parameter": 1.17, "slope_cm-1_per_GPa": 4.4, "kinetic_energy_and_motion": "Cl 85%"}, {"frequency_cm-1": 191, "symmetry": "Ag", "allowed_in": "Raman", "gruneisen_parameter": 2.01, "slope_cm-1_per_GPa": 8.5, "kinetic_energy_and_motion": "Cl 88%"}, {"frequency_cm-1": 212, "symmetry": "Bu", "allowed_in": "infrared", "gruneisen_parameter": 1.05, "slope_cm-1_per_GPa": 4.9, "kinetic_energy_and_motion": "N 61%, C 24%; shifts CN₂ groups"}, {"frequency_cm-1": 232, "symmetry": "Au", "allowed_in": "infrared", "gruneisen_parameter": 2.25, "slope_cm-1_per_GPa": 11.6, "kinetic_energy_and_motion": "N 56%, C 29%, Sr 15%; shifts CN₂ groups"}, {"frequency_cm-1": 257, "symmetry": "Bu", "allowed_in": "infrared", "gruneisen_parameter": 1.21, "slope_cm-1_per_GPa": 6.9, "kinetic_energy_and_motion": "N 56%, C 29%; shifts CN₂ groups"}, {"frequency_cm-1": 271, "symmetry": "Ag", "allowed_in": "Raman", "gruneisen_parameter": 1.01, "slope_cm-1_per_GPa": 6.1, "kinetic_energy_and_motion": "N 97%; turns CN₂ groups"}, {"frequency_cm-1": 283, "symmetry": "Bg", "allowed_in": "Raman", "gruneisen_parameter": 1.76, "slope_cm-1_per_GPa": 11.1, "kinetic_energy_and_motion": "N 95%; turns CN₂ groups"}, {"frequency_cm-1": 677, "symmetry": "Bu", "allowed_in": "infrared", "gruneisen_parameter": 0.0, "slope_cm-1_per_GPa": 0.0, "kinetic_energy_and_motion": "C 67%, N 33%; bends CN₂ groups"}, {"frequency_cm-1": 679, "symmetry": "Au", "allowed_in": "infrared", "gruneisen_parameter": -0.01, "slope_cm-1_per_GPa": -0.1, "kinetic_energy_and_motion": "C 67%, N 33%; bends CN₂ groups"}, {"frequency_cm-1": 1302, "symmetry": "Ag", "allowed_in": "Raman", "gruneisen_parameter": 0.19, "slope_cm-1_per_GPa": 5.5, "kinetic_energy_and_motion": "N 100%; stretches C–N symmetrically"}, {"frequency_cm-1": 2039, "symmetry": "Bu", "allowed_in": "infrared", "gruneisen_parameter": 0.21, "slope_cm-1_per_GPa": 9.6, "kinetic_energy_and_motion": "C 71%, N 29%; stretches C–N antisymmetrically"}], "bulk_modulus_GPa": 45, "percent_change_of_axes_for_1_percent_of_volume": {"a": 0.16, "b": 0.4, "c": 0.42}}, "structure": {"cell": {"a": 9.655, "b": 4.267, "c": 7.275, "beta": 97.98}, "sites": [["Sr", "4i", 0.3179, 0, 0.2284], ["C", "2a", 0, 0, 0], ["N", "4i", 0.1151, 0, 0.946], ["Cl", "4i", 0.37, 0, 0.6488]], "relaxed_in": "r²SCAN", "starting_structure": "a measured one from the Crystallography Open Database"}, "ground_state": {"method": "r²SCAN", "program": "dft", "energy_above_hull_meV_per_atom": 0, "magnetic_order": "none"}, "notes_on_the_results": {"notes": ["A separate calculation of its harmonic spectrum, by frozen waves, found no imaginary mode at its own wavevectors."]}, "run_times": {"this_property": ["r²SCAN relaxation in a fixed cell, 7 runs (7 atoms, 240 k-points): from 7 s to 14 s (both of those: 3 steps) on 16 vCPUs (AMD EPYC), summing to 63 s.", "r²SCAN DFPT Γ-point phonons with their ground state, 3 runs (7 atoms, 72 k-points): 6 to 21 s each on 16 vCPUs, summing to 36 s.", "Together these used 26 vCPU-minutes."]}}